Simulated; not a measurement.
{"material": "amorphous Al₄₂Zn₂₈Si₂₄P₆ oxide", "family": "silicate glasses and oxynitrides", "design": {"base": "Al", "second": "P", "second_percent": 6, "third": "Si", "third_percent": 24, "fourth": "Zn", "fourth_percent": 28, "nitrogen": 0}, "nominal_atomic_percent": {"Al": 16.54, "O": 60.63, "P": 2.36, "Si": 9.45, "Zn": 11.02}, "method": "One cell of this glass, which learned potentials quenched from the melt and DFT then relaxed. One cell's values scatter about the glass's. Springs kept the hot anions from pairing. So fast a quench leaves more disorder than a real glass has, and the composition may really crystallise or unmix. VASP then calculated the cells in r²SCAN+rVV10 at one k-point, without spin. A cell counts as relaxed if no force is over 0.15 eV/Å. A learned potential proposes how the ions follow a strain or a field, and directions in which it slides are pinned. That can leave one cell's modulus a fifth too high. The moduli are Voigt's averages, an upper bound. Neighbours are counted within 1.32 times the cation's usual distance to its three nearest anions, and their means are over the cations. The mean bond length averages each kind of bond's median. The formation energy is from the elements' crystals and molecules, whose runs had their own cutoff and k-meshes, with no correction. The electrons' responses are plain r²SCAN's. The spectrum is of independent electrons on a finer mesh, with the empty bands raised by HSE06's shift. Tauc's line is fitted where α is 30,000 to 200,000 per cm, and no gap is given where it ends well below the cells' lowest transitions. The index is at 633 nm, from ε∞ in a finite field, with that spectrum's dispersion.", "check_against_measurements": {"summary": "Against measurements on dense films and bulk glasses of oxides and oxynitrides, this method's mean error, and its root-mean-square error in a change, were: density 1% low and 5% (45 cases); Young's modulus 18% low and 21% (29 cases); index 1% high and 3% (34 cases); dielectric constant κ 3% low and 37% (76 cases); Tauc gap 13% low and 23% (31 cases, and 1 with no value). Over amorphous materials of all sorts, they were 1% high and 2% for 50 bond lengths, and 1% high and 13% for 53 coordination numbers. No formation energy or thermal conductivity was compared.", "properties": {"density": {"bar": "met", "least_change_taken_as_resolved": "12%"}, "Young's modulus": {"bar": "missed, with an error in a change of 21% (23% among films), against a bar of 11% and 64% for predicting no change", "least_change_taken_as_resolved": "26%"}, "refractive index": {"bar": "missed, with an error in a change of 4.1% among films, against a bar of 3.5% and 19% for predicting no change", "least_change_taken_as_resolved": "7%"}, "dielectric constant κ": {"bar": "missed, with an error in a change of 37% (45% among films), against a bar of 15% and 90% for predicting no change", "least_change_taken_as_resolved": "57%"}, "Tauc gap": {"bar": "missed, with an error in a change of 23%, against a bar of 9% and 39% for predicting no change", "least_change_taken_as_resolved": "26%"}, "mean bond length": {"bar": "missed, with an error in a change of 2.7% among films, against a bar of 2% and 22% for predicting no change", "least_change_taken_as_resolved": "4%"}, "mean coordination number": {"bar": "missed, with an error in a change of 13% (15% among films), against a bar of 10% and 69% for predicting no change", "least_change_taken_as_resolved": "17%"}}}, "atoms_in_the_cell": {"Al": 16, "O": 58, "P": 2, "Si": 9, "Zn": 11}, "density_g_per_cm3": 3.466, "mean_coordination": 4.184, "mean_bond_length_angstrom": 1.79, "formation_energy_ev_per_atom": -2.709, "static_dielectric_constant": 9.573, "refractive_index": 1.67, "tauc_gap_ev": 4.426, "electronic_dielectric_constant": 2.742, "hse06_gap_between_levels_at_gamma_ev": 4.467, "failures": ["It gave no elastic constants. They came out unstable, which this method's noise can cause."], "structure_from_the_learned_potential": {"cubic_cell_side_angstrom": 10.609, "positions_angstrom": {"Al": [[1.049, 9.948, 8.703], [1.371, 8.358, 0.419], [5.414, 4.172, 5.082], [0.392, 7.703, 7.613], [3.081, 1.647, 8.973], [0.611, 2.123, 7.456], [7.682, 7.672, 4.003], [9.09, 1.592, 1.933], [5.454, 7.92, 7.611], [2.613, 6.05, 7.798], [6.751, 3.807, 8.057], [4.315, 0.341, 3.1], [3.189, 2.65, 1.423], [10.073, 9.154, 2.927], [8.018, 5.265, 6.384], [7.567, 0.207, 3.639]], "O": [[0.186, 10.126, 4.317], [4.676, 2.141, 2.384], [1.999, 2.188, 2.569], [1.589, 2.966, 6.298], [8.37, 9.907, 7.454], [5.233, 7.396, 5.965], [8.538, 8.662, 9.613], [1.639, 6.951, 6.641], [0.757, 4.03, 0.781], [2.953, 10.45, 4.024], [8.642, 8.002, 2.55], [7.802, 1.198, 5.09], [5.307, 6.183, 0.123], [3.366, 7.61, 4.327], [4.686, 5.578, 4.303], [10.191, 1.704, 0.61], [8.959, 10.573, 2.569], [9.594, 5.514, 2.69], [2.253, 2.109, 10.499], [6.528, 3.591, 3.837], [8.021, 6.247, 4.961], [5.737, 3.918, 9.421], [5.895, 7.644, 3.599], [7.617, 0.374, 9.622], [8.318, 4.648, 8.046], [4.901, 8.778, 10.172], [8.801, 6.167, 10.054], [7.279, 1.67, 2.212], [7.158, 2.183, 7.422], [10.073, 10.594, 9.209], [6.294, 4.004, 1.331], [0.614, 6.842, 1.275], [3.711, 2.803, 7.903], [4.182, 2.97, 5.308], [2.404, 9.784, 10.076], [0.752, 8.212, 9.302], [1.73, 0.901, 8.137], [0.746, 9.463, 1.68], [5.503, 9.663, 7.358], [4.456, 0.702, 9.551], [5.82, 10.582, 3.858], [8.659, 3.704, 5.69], [4.009, 10.433, 1.453], [7.9, 9.27, 4.743], [3.232, 4.983, 6.561], [6.852, 7.134, 8.269], [1.459, 5.267, 3.443], [3.751, 4.159, 0.669], [9.581, 2.784, 3.089], [1.42, 5.52, 8.94], [4.032, 7.032, 8.508], [9.759, 1.551, 6.724], [9.407, 6.963, 7.626], [0.638, 9.342, 7.004], [2.884, 7.242, 0.338], [0.403, 7.671, 3.789], [0.223, 3.015, 8.974], [6.282, 4.652, 6.539]], "P": [[4.802, 7.098, 4.517], [8.655, 10.1, 8.951]], "Si": [[8.339, 7.2, 8.872], [6.184, 2.831, 2.446], [0.377, 6.354, 2.857], [5.274, 4.552, 0.194], [4.283, 7.281, 10.164], [0.633, 2.668, 10.53], [3.953, 10.081, 10.526], [3.147, 3.329, 6.484], [8.342, 2.18, 6.221]], "Zn": [[8.548, 4.27, 3.785], [9.693, 10.154, 5.941], [6.158, 0.58, 8.391], [8.946, 6.702, 1.209], [10.072, 4.929, 8.947], [2.29, 5.978, 5.012], [1.814, 9.054, 4.812], [0.671, 3.542, 2.847], [1.864, 5.491, 0.241], [6.277, 9.946, 5.678], [1.425, 0.386, 2.915]]}}, "structure_relaxed_by_dft": {"cubic_cell_side_angstrom": 10.467, "positions_angstrom": {"Al": [[1.019, 9.833, 8.866], [1.391, 8.067, 0.544], [5.279, 4.129, 4.774], [0.714, 7.395, 7.814], [3.158, 1.492, 8.906], [0.616, 2.185, 7.474], [7.367, 7.623, 3.828], [9.244, 1.507, 2.084], [5.387, 7.84, 7.21], [2.842, 5.889, 7.552], [6.454, 3.761, 7.77], [3.952, 1.147, 3.282], [3.025, 3.016, 1.438], [9.952, 8.891, 3.02], [7.769, 5.286, 6.202], [7.339, 0.3, 3.566]], "O": [[0.015, 9.589, 4.612], [4.723, 2.377, 2.027], [2.468, 2.115, 2.855], [1.64, 2.694, 6.082], [8.188, 9.786, 7.383], [4.804, 7.419, 5.593], [8.246, 8.554, 9.482], [1.834, 6.811, 6.485], [1.288, 3.868, 1.048], [3.141, 10.377, 4.517], [8.422, 7.907, 2.454], [7.971, 1.17, 4.975], [5.496, 6.241, 10.436], [3.17, 7.55, 3.694], [4.349, 5.451, 4.105], [10.153, 1.773, 0.639], [8.895, 10.364, 2.656], [9.236, 5.181, 2.299], [2.393, 2.126, 10.379], [6.481, 3.696, 3.567], [7.81, 6.319, 4.855], [5.372, 3.931, 9.075], [5.665, 7.41, 3.246], [7.405, 0.447, 9.475], [8.016, 4.593, 7.851], [4.926, 8.785, 10.274], [8.522, 6.083, 9.838], [7.41, 1.763, 2.14], [6.906, 2.164, 7.163], [9.854, 10.459, 9.188], [6.469, 4.016, 0.988], [0.675, 6.5, 1.188], [3.907, 2.066, 7.461], [4.138, 2.781, 4.938], [2.414, 9.702, 10.113], [0.608, 8.145, 9.46], [1.624, 0.966, 8.231], [0.927, 9.089, 1.912], [5.224, 9.581, 7.138], [4.516, 0.743, 9.698], [5.578, 0.568, 3.775], [8.5, 3.744, 5.552], [3.816, 10.317, 1.797], [7.298, 9.207, 4.571], [3.427, 4.512, 6.764], [6.876, 7.083, 7.721], [1.22, 4.961, 3.561], [3.795, 4.421, 0.651], [9.814, 2.565, 3.322], [1.495, 5.771, 8.692], [4.118, 7.039, 8.331], [9.563, 1.754, 6.9], [9.488, 6.849, 7.585], [1.068, 9.099, 7.255], [2.979, 7.167, 0.334], [0.116, 7.195, 3.607], [0.375, 3.236, 8.969], [6.066, 4.622, 6.254]], "P": [[4.518, 6.963, 4.137], [8.448, 10.006, 8.872]], "Si": [[8.235, 7.15, 8.617], [6.259, 2.903, 2.157], [0.205, 5.868, 2.637], [5.296, 4.622, 0.044], [4.366, 7.307, 9.998], [0.802, 2.696, 0.028], [3.93, 10.034, 0.211], [3.253, 2.984, 6.298], [8.235, 2.222, 6.139]], "Zn": [[8.553, 4.018, 3.641], [8.946, 9.854, 5.667], [5.976, 0.584, 8.171], [8.508, 6.624, 1.127], [9.691, 4.834, 8.804], [1.616, 6.561, 4.678], [1.641, 9.802, 5.605], [1.091, 2.996, 3.86], [1.977, 5.414, 0.08], [5.17, 10.021, 5.306], [2.513, 9.316, 2.954]]}}, "run_times": ["melt and quench on the learned potential PET-MAD-S 1.6 (with VASP's single points, to correct its pressure), 6 runs (96 to 102 atoms): 7,246 to 8,107 s each on 4 vCPUs (AMD EPYC).", "r²SCAN+rVV10 relaxation in VASP, 6 runs (96 to 102 atoms): 468 to 2,873 s each on 16 vCPUs (AMD EPYC, Intel Xeon).", "r²SCAN response to a field in VASP, 4 runs (96 to 102 atoms): 1,093 to 1,558 s each on 16 vCPUs (AMD EPYC).", "r²SCAN+rVV10 force constants in VASP, 4 runs (96 to 102 atoms): 1,209 to 1,529 s each on 16 vCPUs (AMD EPYC, Intel Xeon).", "r²SCAN+rVV10 elastic constants in VASP, 5 runs (96 to 102 atoms): 1,695 to 2,352 s each on 16 vCPUs (AMD EPYC).", "HSE06 levels in VASP, 4 runs (96 to 102 atoms): 158 to 219 s each on 16 vCPUs (AMD EPYC).", "r²SCAN optical spectrum in VASP, 4 runs (96 to 102 atoms): 423 to 672 s each on 16 vCPUs (AMD EPYC, Intel Xeon).", "r²SCAN+rVV10 elastic constants in VASP, with no result: 1,699 s on 16 vCPUs (Intel Xeon)."]}